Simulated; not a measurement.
{"formula": "Cs3LaSm2S6", "space_group": "C2/m", "property": "relaxed structure and formation energy", "method": {"name": "r²SCAN+rVV10", "program": "our DFT code"}, "notes": ["A learned potential took the relaxation's first steps, and DFT finished it. No distortion of lower symmetry was looked for, except any that an order of spins or orbitals brings, so the crystal may be unstable against one.", "The hull is built from a list of measured and predicted phases of these elements, in the same method. Most of those were relaxed by a learned potential and then loosely by DFT, which in a few left the potential's cell as it was.", "A label such as Cs1 counts that element's sites, in the structure's order.", "The formation energy is relative to bcc Cs, double hcp La, rhombohedral Sm and orthorhombic S₈.", "Our list of phases has no other structure of this formula, so none was compared.", "Sm is calculated as trivalent, with its 4f electrons held in the core, so their moment and levels are left out. Its PAW file is pslibrary's, regenerated with an added f projector that was set by agreement with VASP.", "Holding 4f in the core leaves false steps in formation energy from one lanthanide to the next. The energy above the hull mostly cancels these steps. A frozen 4f shell overstates the lanthanides' contraction. In our r²SCAN tests against measured cells, insulators' volumes were typically 2% too large with Pr or Nd and 1 to 2% too small with Dy to Tm, against 0.5% too large with Y, La or Lu. Sm's empty 4f level may really lie below the conduction band, and narrow the gap.", "The gap in r²SCAN+rVV10 is usually too narrow, unless a real 4f level lies inside it."], "structure": {"cell": {"a": 7.276, "b": 12.602, "c": 8.398, "beta": 106.78}, "sites": [["Cs", "2a", 0, 0, 0], ["Cs", "4g", 0, 0.3344, 0], ["La", "2d", 0, 0.5, 0.5], ["Sm", "4h", 0, 0.1667, 0.5], ["S", "4i", 0.2214, 0, 0.6869], ["S", "8j", 0.233, 0.3295, 0.6875]], "relaxed_in": "r²SCAN+rVV10", "before_relaxation": {"source": "a calculated one from the Alexandria database", "space_group": "C2/m", "cell": {"a": 7.359, "b": 12.746, "c": 8.449, "beta": 106.88}, "sites": [["Cs", "2a", 0, 0, 0], ["Cs", "4g", 0, 0.3339, 0], ["La", "2d", 0, 0.5, 0.5], ["Sm", "4h", 0, 0.1667, 0.5], ["S", "4i", 0.2216, 0, 0.685], ["S", "8j", 0.2318, 0.33, 0.6853]]}}, "values": {"formation_energy_eV_per_atom": -2.166, "energy_above_hull_meV_per_atom": 5, "band_gap_eV": 2.52, "gap_is_direct": false, "least_direct_gap_eV": 2.72, "density_g_per_cm3": 4.64, "volume_Å3_per_atom": 30.72, "magnetic_order_without_4f_moments": "none", "dimensions_of_bonding": 3, "is_polar": false, "nearest_neighbours_Å": {"Sm–S": 2.83, "La–S": 2.9, "Cs–S": 3.46}, "neighbours": {"Cs1": "6 S (2 at 3.46 and 4 at 3.51 Å)", "Cs2": "6 S (2 at 3.46 and 4 at 3.51 Å)", "La": "6 S at 2.90 Å [LaS₆ octahedron, angles 84 to 96°]", "Sm": "6 S at 2.83 Å [SmS₆ octahedron, angles 84 to 94°]", "S1": "2 Sm at 2.83 Å, 1 La at 2.90 Å and 3 Cs (1 at 3.46 and 2 at 3.51 Å)", "S2": "2 Sm at 2.83 Å, 1 La at 2.90 Å and 3 Cs (1 at 3.46 and 2 at 3.51 Å)"}, "lowest_mixture_of_other_formulas": [{"formula": "CsSmS2", "space_group": "P6_3/mmc", "share_of_atoms": 0.667, "formation_energy_eV_per_atom": -2.157, "structure_is_by_analogy": true}, {"formula": "CsLaS2", "space_group": "P6_3/mmc", "share_of_atoms": 0.333, "formation_energy_eV_per_atom": -2.196, "structure_is_by_analogy": true}], "energy_above_that_mixture_meV_per_atom": 5}, "notes_on_the_results": {"notes": ["Through its 6 S, La shares edges with 6 Sm. Through its 6 S, Sm shares edges with 3 La and 3 Sm. That count leaves out Cs.", "No moments survive from a start with parallel spins.", "The band gap is indirect, from Γ to the zone-boundary point k = (0, 1, 0). The least direct gap lies at a point near k = (0.5, 0.39, −0.5). Here k is in the reciprocal axes of the conventional cell."], "on_the_method": {"known_error": "On compounds with a large volume per atom in our tests, it missed measured formation enthalpies by 0.06 eV per atom and volumes by 1.7% on average. Its competing phases and elements may have used any of our builds. Put on one zero, their energies agreed within 0.13 meV per atom in nine of ten, but about one magnetic run in fifty ended in another state."}}, "run_times": {"relaxation_and_ground_state": ["The learned potential PET-OMat, first guess at the structure, which DFT may not use (12 atoms): 9 s on 4 vCPUs (AMD EPYC).", "Our DFT code, r²SCAN+rVV10 single point (12 atoms, 24 k-points, spin-polarised): 25 s on 4 vCPUs (Intel Xeon).", "Our DFT code, r²SCAN+rVV10 single point (12 atoms, 100 k-points): 12 s on 16 vCPUs (Intel Xeon).", "Our DFT code, r²SCAN+rVV10 relaxation (12 atoms, 24 k-points, 5 steps): 10 s on 16 vCPUs (Intel Xeon).", "Our DFT code, r²SCAN+rVV10 single point with band energies, 3 runs (12 atoms, 24 k-points): from 9 s (bands at 77 k-points) to 11 s (bands at 51 k-points) on 16 vCPUs (Intel Xeon), summing to 31 s.", "Together these used 16 vCPU-minutes."]}}